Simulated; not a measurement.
{"formula": "KBiTeO6", "space_group": "P312", "property": "refractive index and optical absorption", "method": {"name": "r²SCAN by independent particles, moved to HSE06's gap, without excitons, local fields, phonons or spin–orbit coupling", "program": "dft", "known_error": "In our tests on 54 crystals with direct gaps over 1.2 eV, it missed the refractive index measured below the gap by 3% on average, while Abbe numbers were about a quarter too high, and absorption near the edge was often only half the measured."}, "notes": ["If p, d or f levels of Bi and Te form a band edge, spin–orbit coupling mixes them, which can brighten a weak or forbidden transition, though not one that parity forbids, and can shrink the spread between polarisations.", "The onsets share the error of HSE06's gap. In our tests on 150 semiconductors to which it gave 1 to 4 eV, HSE06 missed the measured gap by 0.3 eV on average, and was up to about 1 eV too narrow in ionic ones.", "The remaining notes are on the crystal's structure and ground state.", "The gap in r²SCAN is typically 20 to 30% too narrow, by our tests."], "values": {"refractive_index_at_long_wavelengths": 1.85, "electronic_permittivity": 3.43, "refractive_index_at_589_nm": 1.91, "refractive_index_at_589_nm_by_polarisation": {"across c": 1.95, "along c": 1.82}, "birefringence_at_long_wavelengths": 0.119, "birefringence_at_589_nm": 0.138, "abbe_number": 18, "onset_of_direct_absorption_at_1_per_μm_eV": 3.6, "onset_above_band_gap_eV": 0.52, "onset_of_direct_absorption_at_10_per_μm_eV": 3.98, "direct_absorption_at_589_nm_per_μm": 0, "efficiency_of_an_ideal_solar_cell_0.5_μm_thick_by_direct_absorption_percent": 1.2}, "structure": {"cell": {"a": 5.412, "c": 5.936}, "sites": [["K", "1a", 0, 0, 0], ["Bi", "1d", "1/3", "2/3", 0.5], ["Te", "1f", "2/3", "1/3", 0.5], ["O", "6l", 0.3929, 0.0235, 0.6893]], "relaxed_in": "r²SCAN", "starting_structure": "a calculated one from the Alexandria database"}, "ground_state": {"method": "r²SCAN", "program": "dft", "energy_above_hull_meV_per_atom": 40, "magnetic_order": "none"}, "notes_on_the_results": {"notes": ["Every transition is moved up by 0.96 eV, which makes the least direct gap 3.18 eV, as in HSE06. The band gap in HSE06 is 3.09 eV, and without phonons nothing is absorbed between the two.", "The transition across r²SCAN's least direct gap, at Γ, is weak: its Kane energy 2|p|²/m is 0.02 eV, as a mean over polarisations (0.03 across c and 0.00 along c). That is summed over the 2 transitions within about 0.03 eV of the lowest. The first transition at that point whose mean Kane energy is 1 eV or more lies 0.67 eV higher.", "Direct absorption that is under 1 per μm, but can still matter in a thick piece, begins at the least direct gap of 3.18 eV.", "Some polarisation reaches 1 per μm at 3.56 eV, and at 3.69 eV all of them do, a spread of 0.13 eV. By axis, it is first reached at 3.56 eV across c and 3.69 eV along c.", "Up to 10 eV, the mean ε₂, smoothed by 0.1 eV, has peaks of 3.5 at 4.9 eV, 3.8 at 7.1 eV, 2.9 at 9.2 eV and 3.9 at 9.7 eV.", "Sunlight (AM1.5G) offers 1.4 mA/cm² above the band gap of 3.09 eV, of which a film 500 nm thick on a mirror, with no reflection at its front, absorbs 0.5 by direct transitions. With only the radiative loss of a perfect absorber with that gap, a film's efficiency would be 1.2%."]}, "run_times": {"this_property": ["HSE06 single point with band energies (9 atoms, 81 k-points, bands at 4 k-points): 23 s on 16 vCPUs (Intel Xeon).", "r²SCAN single point with independent-particle optics (9 atoms, 5×5×5 k-mesh, 70 bands, k·p interpolation between the k-points): 40 s on 4 vCPUs (Intel Xeon).", "r²SCAN single point with independent-particle optics (9 atoms, 5×5×5 k-mesh, 1 k-point for the optics, 15 empty bands): 12 s on 4 vCPUs (Intel Xeon).", "Together these used 9.6 vCPU-minutes."]}}